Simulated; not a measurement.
{"formula": "SrNiRuO6", "space_group": "C2", "property": "spontaneous polarisation and its reversal", "method": {"name": "r²SCAN+U (U = 2.4 eV on Ni), with a search for a non-polar structure from which the Berry phase could be followed, at 0 K", "program": "The DFT code, with our own scripts for that search", "known_error": "The error of these figures isn't known, since our tests against measurement counted no such run."}, "notes": ["Of five far references that were found, DFT was given only the two that a learned potential, PET-OMat, chose after relaxing each itself. No value here is the potential's.", "References were sought only in the crystal's primitive cell. An antipolar order that needs a larger cell wasn't tried, and could lie far lower, even below the crystal.", "The search can miss a real ferroelectric, as in our tests it did NaNO₂, which reverses by turning its groups.", "The remaining notes are on the crystal's structure and ground state.", "r²SCAN+U can choose the wrong magnetic order, or give one to a crystal that really has none."], "caution": "Some of these results are doubtful; see the notes after them.", "structure": {"cell": {"a": 4.941, "b": 8.76, "c": 5.373, "beta": 91.28}, "sites": [["Sr", "2a", 0, 0, 0], ["Ni", "2b", 0, 0.3349, 0.5], ["Ru", "2b", 0, 0.6626, 0.5], ["O", "4c", 0.1197, 0.4965, 0.3062], ["O", "4c", 0.1898, 0.8134, 0.3028], ["O", "4c", 0.1877, 0.1983, 0.3045]], "relaxed_in": "r²SCAN+U (U = 2.4 eV on Ni)", "starting_structure": "a calculated one from the Alexandria database"}, "values": {"spontaneous_polarisation_μC_per_cm2": null, "switching_barrier_upper_bound_meV_per_atom": null, "polar_well_depth_upper_bound_meV_per_atom": null, "ideal_switching_field_upper_bound_MV_per_cm": null}, "ground_state": {"method": "r²SCAN+U", "program": "dft", "energy_above_hull_meV_per_atom": 74, "magnetic_order": "ferromagnetic", "kind_of_order_is_decided_in_this_method": false}, "notes_on_the_results": {"notes": ["This run failed a check, so its figures are only in these notes, as calculated, and aren't given as values. The non-polar structure that was found is so distant that, without a firm path to it, it says little of the polar well.", "No polarisation or barrier is given. The reference is a non-polar structure halfway to the reversed crystal, but its moments aren't the crystal's. Each atom is taken straight to a nearby place of its kind in the reversed copy, so routes on which a group turns far, and most on which layers slide, aren't tried.", "Relaxed with its symmetry held, the reference has space group P-1, and came out 201 meV per atom above the crystal.", "With its own axes and origin, it has a = 4.647 Å, b = 5.094 Å, c = 5.535 Å, alpha = 76.18°, beta = 75.08° and gamma = 88.17°, with Sr at 1a (0, 0, 0), Ni at 1e (0.5, 0.5, 0), Ru at 1h (0.5, 0.5, 0.5), O at 2i (0.2011, 0.2838, 0.5329), O at 2i (0.268, 0.6491, 0.7792) and O at 2i (0.4119, 0.7447, 0.1882).", "Another reference, in space group C2/m, lies 263 meV per atom above the crystal. It gives no polarisation, since its moments aren't the crystal's.", "The search found only far references, which take a large shear, or a shift of over 1.2 Å for some atom or 0.56 Å as a root mean square. A real crystal may well not switch by so long a route.", "The remaining notes are on the crystal's structure and ground state.", "The magnetic order is undecided, since the lowest states are too close to rank with confidence.", "The crystal has moments on Ru, which has no U, and in our tests on such compounds so narrow a gap in r²SCAN+U was typically a seventh of HSE06's.", "The ground state leaves out spin–orbit coupling, which is strong on Ru, and can change or remove the moments, and with them the order and any gap."]}, "run_times": {"this_property": ["The learned potential PET-OMat, screening of polarisation-switching paths (9 atoms, 5 paths): 22 s on 4 vCPUs (Intel Xeon).", "r²SCAN+U relaxation, 5 runs (9 atoms, spin-polarised): from 11 s (168 k-points, 2 steps) to 90 s (180 k-points, 19 steps) on 16 vCPUs, summing to 2.9 min.", "r²SCAN+U single point (9 atoms, 320 k-points, spin-polarised): 11 s on 16 vCPUs (AMD EPYC).", "r²SCAN+U single point with band energies, 5 runs (9 atoms, spin-polarised): from 13 s (288 k-points, bands at 67 k-points) to 35 s (320 k-points, bands at 486 k-points) on 16 vCPUs, summing to 94 s.", "Together these used 75 vCPU-minutes."]}}